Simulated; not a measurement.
{"formula": "Y8Se", "space_group": "P-62m", "property": "Bader charges", "method": {"name": "r²SCAN, with Bader's analysis of an all-electron density by linearised augmented plane waves (LAPW), on the structure that was relaxed by PAW", "program": "The DFT code, after a first analysis in the DFT code", "known_error": "LAPW is used since a first analysis by PAW showed a very flat density between the atoms. There a small change of the density can create, remove or multiply the electrons outside the atoms, and the DFT code warns that even a small error or strain can change an atom's charge by over 1 e. We give no figure for LAPW's own error, and these values are for one functional, one volume and one k-mesh, and for its default basis. A larger basis can still change or remove a faint maximum."}, "notes": ["Sites are numbered by element in the order of the structure's list, and are given only where an element's atoms differ by 0.05 e or more.", "A range is over the atoms of one site, which the magnetic order or its distortion makes unlike.", "A Bader charge is not an oxidation state: in a salt it's usually smaller, and in an alloy it also counts how the atoms share the space.", "Our own script averages the atoms' charges, and gives any maximum of the density on a bond between two like atoms of a non-metal or metalloid to those atoms.", "Electrons between the atoms, as in an electride, count as an atom's unless the density has a maximum there."], "caution": "The crystal's structure or ground state is in some doubt; see the notes after the results.", "structure": {"cell": {"a": 9.191, "c": 3.809}, "sites": [["Y", "2c", "1/3", "2/3", 0], ["Y", "3f", 0.2527, 0, 0], ["Y", "3g", 0.6026, 0, 0.5], ["Se", "1b", 0, 0, 0.5]], "relaxed_in": "r²SCAN", "starting_structure": "a calculated one from the Open Quantum Materials Database"}, "values": {"mean_charges_e": {"Y": 0.25, "Se": -1.66}, "charges_of_unlike_sites_e": {"Y1": {"from": -0.51, "to": -0.45}, "Y2": 0.74, "Y3": 0.25}, "mean_basin_volumes_Å3": {"Y": 30.3, "Se": 32.8}, "electrons_outside_the_atoms_per_formula_unit": 0.37}, "ground_state": {"method": "r²SCAN", "program": "dft", "energy_above_hull_meV_per_atom": 43, "magnetic_order": "ferrimagnetic"}, "notes_on_the_results": {"notes": ["The density has maxima away from the nuclei, whose 0.37 electrons per formula unit belong to no atom.", "Those maxima are faint: on the way to a nearby nucleus the density falls by at most 0.12%. The charges of a formula unit's atoms add up to the electrons outside the atoms, and so depend on them too.", "A run by PAW on the same build, with a cutoff of 700 eV, has 0.39 electrons per formula unit outside the atoms, and the same charges within 0.01 e.", "The LAPW run was spin-polarised, and its cell of 18 atoms ended with an absolute magnetisation of 5.16 μB, for the first analysis's 5.11.", "The remaining notes are on the crystal's structure and ground state.", "DFT often gives a metal weak moments that the real one lacks, so this one's may not be real.", "In its magnetic order, a distortion shifts atoms by up to 0.02 Å, which is averaged out in the structure that is given."]}, "run_times": {"this_property": ["r²SCAN single point with Bader charges, with its SCF unconverged (18 atoms, 324 k-points, spin-polarised): 22 min on 16 vCPUs (AMD EPYC).", "r²SCAN single point with Bader charges (18 atoms, 324 k-points, spin-polarised): 25 min on 32 vCPUs (AMD EPYC).", "r²SCAN all-electron LAPW single point with Bader charges (18 atoms, 324 k-points, spin-polarised): 50 min on 16 vCPUs (Intel Xeon).", "r²SCAN single point with Bader charges (18 atoms, 324 k-points, spin-polarised, 700 eV cutoff): 11 min on 16 vCPUs (Intel Xeon).", "Together these used 36 vCPU-hours."]}}